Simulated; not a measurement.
{"title": "HF splitting its H–F bond, from starts over GaF and As, on bare GaAs(110) (after 1 HF)", "sort": "a cation's further halogenation", "process": "chemical etching, by neutral molecules or atoms in a vacuum, with no ions, light or solvent", "equation": "*GaF + HF(g) → *GaF–F + H (on 1 As)", "notation": "A star marks an atom that is bound to the rest of the solid, a dot a dangling bond, and (g) one molecule or atom in the gas. A cation is written with every halogen that touches it, shared ones included, and without its other anions, so that isn't its valence.", "surface": "bare GaAs(110). The surface had already been through *Ga + *As + HF(g) → *Ga–F + *As–H. Each earlier step gave the lowest such product that a search found, whatever its barrier.", "molecules": ["HF, hydrogen fluoride"], "series": [{"series": "A molecule parts over two of the surface's atoms (the etchant: HF; the proton's relay: none; the earlier steps: 1 × HF on one cation; the atoms to which its halves are drawn: a cation and As)", "what_changes": "the surface and its site", "here": "bare GaAs(110); Ga and As"}, {"series": "A molecule parts over two of the surface's atoms (the etchant: HF; the proton's relay: none; the surface: bare GaAs(110); the atoms to which its halves are drawn: Ga and As; the earlier steps' gas: HF)", "what_changes": "the number of earlier steps on that atom", "here": "1"}, {"series": "A molecule parts over two of the surface's atoms (the etchant: HX; the proton's relay: none; the surface: bare GaAs(110); the earlier steps: 1 × HX on one Ga; the atoms to which its halves are drawn: Ga and As)", "what_changes": "the halogen X", "here": "F"}], "method": {"slab": "The slab was cut from the bulk crystal, with 5 atomic layers and a bare, relaxed back. The lowest 2 are held. For this record DFT relaxed all but the 24 held atoms of the slab's 62 (Ga₃₀As₃₀HF), in a periodic cell of 11.98 by 11.30 Å at 90° (1.35 nm²) that is 25 Å high. The cell's sides and the held atoms' places were set beforehand, with our DFT code, another plane-wave PAW code.", "dft": "Plane-wave PAW DFT in VASP 6.6.1, with a cutoff of 500 eV, a 2×2 mesh of k-points shifted from Γ by 0.5 and 0.5 of a step, Gaussian smearing of 0.01 eV and a dipole correction. Each gas is one molecule in a box, at the same cutoff. The PAW datasets are VASP's As_GW, As_d, F_GW_new, Ga_d and H_GW, whose projectors are applied in real space on slabs. Of an element's two, the one with the d shell as valence is for its atoms in the bonds that the search named, those that leave, those bound to N, O or F before the step, and a gas's. Structures were converged on r²SCAN+rVV10's own forces, to 0.045 eV/Å unless a doubt says otherwise, by our optimiser, in which a learned potential only chooses the next point. Each energy is then a single point from a fresh start, with its total moment held at a whole number. Where a closed shell on a slab had orbitals that polarise easily, or a narrow gap, a start with opposed moments was tried too, and a triplet if that won, if the gap was narrow or, in r²SCAN+rVV10, if one atom had filled and empty levels close together. A molecule with a small gap was tried at other total moments. Other methods began from r²SCAN+rVV10's moments, and on a slab kept an open shell's total. The lowest state is given, and that search can miss a lower one. The values in HSE06-D3(BJ), rev-vdW-DF2 and RPBE are such single points on r²SCAN+rVV10's structures, and not those methods' own minima or saddles. RPBE has no dispersion term, so can put a state that dispersion binds, as it does a large adsorbed molecule, far too high. Short launches in RPBE start each run, seed its spins, and print the charges of r²SCAN+rVV10's orbitals, which they then hold still. Their energies and forces, of which VASP can warn, aren't used. HSE06's exact exchange is on VASP's coarser grid (PRECFOCK = Fast), which by an estimate puts about 1% of such cases off by 0.02 to 0.05 eV, or over 10% of a small value.", "search": "Paths were searched with the potential PET-MAD (PET-MAD-S 1.6, learned from r²SCAN without spin), with D3(BJ) added. From 4 choices of reacting atoms it relaxed 96 poses with the bonds half made, tried to climb from 7 of them to saddles, and drove the bonds from 10 other starts, and found 14 paths, repeats included. The choices were of these sorts: over two bonded atoms; over two atoms that aren't bonded. 5 of the lowest paths were then tried in DFT. The record gives one that runs downhill from the gas if there is one, and otherwise the lowest, preferring those without side reactions. Each saddle has a negative curvature in DFT, and was followed down on both sides. A lower path, or another reaction altogether, may exist. Any barrier between the gas and the path's start wasn't searched for in DFT. Beside those counts, a second search from 24 new starts, with another learned potential, offered DFT two further paths.", "zero_point_terms": "They are harmonic, from the vibrations of 12 atoms at and around the reacting bonds, with all the others held. DFT's are from central differences of 0.03 Å, which soften the turning of an X–H, so that a free H₂'s or HF's reads up to about 200i cm⁻¹. "}, "known_errors": ["This sort of step hasn't been checked against measurements. Where 17 saddles from the same search were set against experiments, mostly for small molecules on silicon and metals, r²SCAN+rVV10's energy from the gas was off by 0.38 eV on average (70% of their mean size), and too low in 16. These checks, and any counts of repeated searches, are from calculations in our DFT code, another code. The quickest 26 of 28 steps that were searched afresh in both codes had the same sort of outcome, though in one a search found only a part of the path. Their r²SCAN+rVV10 barriers and other energies differed by a mean 0.018 eV (under 2%), and by at most 0.05 eV but for two reaction energies (0.13 and 0.28 eV), whose searches probably found different products. The other 2 weren't compared.", "In a random 44 steps with a whole barrier, a harder search from another seed moved that by a mean 0.04 eV (3%), and lowered no highest saddle by over 0.05 eV, but in two it found only a barrier 0.3 or 0.5 eV (5 or 48%) higher. Of eight with a partial or stray path, it lowered one by 1.05 eV (75% of those barriers' mean). Of 11 with no barrier, it gave a saddle in one. ", "Energies are electronic ones, extrapolated to no smearing, with no zero-point, thermal or entropy terms and no spin–orbit coupling. They hold for this slab and coverage, and the slab's size wasn't varied for this case.", "A surface that earlier steps prepared may not be in its lowest form. "], "doubts": ["Some of these results are doubtful; see the notes after them."], "reacting_bonds": {"mechanism_searched": "The molecule's F goes to Ga. Its H is drawn towards As, but may end elsewhere.", "site_and_mechanism": "over two atoms that aren't bonded", "bonds_to_form": ["Ga49–F63"], "bonds_to_break": ["F63–H64"], "pairs_that_the_search_drew_together": ["As56–H64"]}, "outcome": "One saddle was found on the path. The reacting atom loses a halogen on the way, so the path doesn't end in the named product.", "values": [{"quantity": "barrier, for a later part of the step, on a path to another product", "definition": "The energy of the saddle less that of the adsorbed complex. The path itself starts 0.59 eV above the latter, and no barrier between those two was calculated.", "eV": {"r²SCAN+rVV10": 0.83, "HSE06-D3(BJ)": 0.9, "rev-vdW-DF2": 0.73, "RPBE": 0.69}, "agreement": "The slab's 3 methods with dispersion span 0.17 eV, or 20% of r²SCAN+rVV10's value.", "zero_point_term_to_add_eV": {"r²SCAN+rVV10": -0.11}}, {"quantity": "saddle's energy from the gas, for a later part of the step, on a path to another product", "definition": "The energy of the saddle less that of the reactants apart. It's negative where the saddle lies below the gas's level.", "eV": {"r²SCAN+rVV10": -0.14, "HSE06-D3(BJ)": 0.05, "rev-vdW-DF2": -0.11, "RPBE": 0.26}, "agreement": "The slab's 3 methods with dispersion disagree on the sign, and span 0.19 eV, or 136% of r²SCAN+rVV10's value. RPBE, without dispersion, has the opposite sign to r²SCAN+rVV10.", "zero_point_term_to_add_eV": {"r²SCAN+rVV10": -0.09}}, {"quantity": "reverse barrier, for a part of the step, with further reactions", "definition": "The energy of the saddle less that of the path's end. It isn't that of the equation as written, since other bonds have changed too (in the path's end, Ga49–F61 parted).", "eV": {"r²SCAN+rVV10": 0.53, "HSE06-D3(BJ)": 0.59, "rev-vdW-DF2": 0.47, "RPBE": 0.54}, "agreement": "The slab's 3 methods with dispersion span 0.12 eV, or 23% of r²SCAN+rVV10's value.", "zero_point_term_to_add_eV": {"r²SCAN+rVV10": -0.08}}, {"quantity": "adsorption energy", "definition": "The energy of the adsorbed complex less that of the reactants apart. It's negative where the gas binds, before it reacts. Only places near the reacting sites were searched.", "eV": {"r²SCAN+rVV10": -0.97, "HSE06-D3(BJ)": -0.84, "rev-vdW-DF2": -0.84, "RPBE": -0.43}, "agreement": "The slab's 3 methods with dispersion agree on the sign, and span 0.13 eV, or 13% of r²SCAN+rVV10's value. RPBE, without dispersion, has the same sign as r²SCAN+rVV10.", "zero_point_term_to_add_eV": {"r²SCAN+rVV10": 0.02}}, {"quantity": "reaction energy, with further reactions", "definition": "The energy of the path's end less that of the reactants apart. It's negative where the step releases energy. The product is the minimum in which this path ends, and may not be the lowest. It isn't that of the equation as written, since other bonds have changed too (in the path's end, Ga49–F61 parted).", "eV": {"r²SCAN+rVV10": -0.67, "HSE06-D3(BJ)": -0.54, "rev-vdW-DF2": -0.59, "RPBE": -0.28}, "agreement": "The slab's 3 methods with dispersion agree on the sign, and span 0.13 eV, or 19% of r²SCAN+rVV10's value. RPBE, without dispersion, has the same sign as r²SCAN+rVV10.", "zero_point_term_to_add_eV": {"r²SCAN+rVV10": -0.01}}], "states": {"about": "All of these are r²SCAN+rVV10's, unless a key names another method. An atom's number is its place in the cell, and a bonded neighbour is any atom within about 1.3 times the sum of the covalent radii, which at a saddle can be a mere contact. Energies count from the surface before the step, with any arriving gas far away. An imaginary wavenumber is from DFT's curvature along a direction that the optimiser's model gave, so its size is roughly a lower limit. Stiff vibrations are the harmonic ones above 1300 cm⁻¹, of the atoms around the reacting bonds alone. A slab's gap and edges are those of the whole thin slab at its k-points, surface states and underside included, so they aren't the material's own. Those points omit Γ, so they can overstate even the slab's gap, and serve only to compare states. Where a molecule has no bound empty level, its LUMO is a state of its box. The dipole is the whole cell's, and is positive where its positive end is on top. Bader's charges are from VASP's smooth valence density, in basins that critic2 found, and in tests lay up to 0.23 e from those of our DFT code (about 6% of Si's, and 10% of H's). ", "in_order": [{"state": "the surface before the step", "is": "a minimum", "stiff_vibrations_per_cm": [2212], "bonded_neighbours_Å": {"Ga49": "F61 1.79, As59 2.42, As43 2.44, As55 2.53", "As56": "Ga52 2.41, Ga50 2.42, Ga39 2.47"}, "bader_charges_e": {"Ga49": 1.09, "As56": -0.55}, "gap_eV": {"r²SCAN+rVV10": 1.72, "HSE06-D3(BJ)": 2.07}, "band_edges_from_the_vacuum_eV": {"r²SCAN+rVV10": {"highest_filled": -5.75, "lowest_empty": -4.03}, "HSE06-D3(BJ)": {"highest_filled": -5.92, "lowest_empty": -3.85}}, "dipole_e_Å": -0.16}, {"state": "the arriving gas", "is": "a molecule of HF", "lengths_Å": {"F63–H64": 0.92}, "stiff_vibrations_per_cm": [4055], "bonded_neighbours_Å": {"F63": "H64 0.92", "H64": "F63 0.92"}, "bader_charges_e": {"F63": -0.77, "H64": 0.77}, "homo_lumo_gap_eV": {"r²SCAN+rVV10": 9.72, "HSE06-D3(BJ)": 10.73}}, {"state": "the adsorbed complex", "is": "a minimum off the path, the lowest that was found with the gas whole, which may lie at another site", "energy_eV": -0.97, "lengths_Å": {"F63–H64": 1.13, "F63–Ga51": 2.02, "H64–F61": 1.19}, "stiff_vibrations_per_cm": [2219], "bonded_neighbours_Å": {"Ga51": "F63 2.02, As45 2.43, As57 2.44, As55 2.45", "F61": "H64 1.19, Ga49 1.98", "F63": "H64 1.13, Ga51 2.02", "H64": "F63 1.13, F61 1.19"}, "bader_charges_e": {"Ga51": 0.93, "F61": -0.77, "F63": -0.78, "H64": 0.75, "sum over the atoms from the gas": -0.03}, "gap_eV": {"r²SCAN+rVV10": 1.73, "HSE06-D3(BJ)": 2.08}, "dipole_e_Å": -0.05, "other_bonds_since_the_reactants": "Ga51–F63 and F61–H64 formed"}, {"state": "the path's start", "is": "a minimum", "energy_eV": -0.38, "lengths_Å": {"Ga49–F63": 2.27, "F63–H64": 0.97, "As56–H64": 2.34}, "other_bonds_since_the_reactants": "Ga53–F61 formed, and Ga49–F61 parted"}, {"state": "the saddle", "is": "a saddle", "energy_eV": -0.14, "lengths_Å": {"Ga49–F63": 1.97, "F63–H64": 1.29, "As56–H64": 1.74}, "angles_deg": {"H64–F63–Ga49": 130}, "imaginary_wavenumber_per_cm": 852, "stiff_vibrations_per_cm": [2221], "bonded_neighbours_Å": {"Ga49": "F63 1.97, As43 2.41, As59 2.43, As55 2.50", "As56": "H64 1.74, Ga50 2.43, Ga39 2.48, Ga52 2.48", "F63": "Ga49 1.97", "H64": "As56 1.74"}, "bader_charges_e": {"Ga49": 0.96, "As56": -0.64, "F63": -0.73, "H64": 0.34, "sum over the atoms from the gas": -0.39}, "gap_eV": {"r²SCAN+rVV10": 1.72, "HSE06-D3(BJ)": 2.08}, "dipole_e_Å": -0.19, "other_bonds_since_the_reactants": "Ga53–F61 formed, and Ga49–F61 parted"}, {"state": "the path's end", "is": "a minimum", "energy_eV": -0.67, "lengths_Å": {"Ga49–F63": 1.8, "F63–H64": 2.85, "As56–H64": 1.51}, "stiff_vibrations_per_cm": [2200, 2213], "bonded_neighbours_Å": {"Ga49": "F63 1.80, As59 2.41, As43 2.46, As55 2.53", "As56": "H64 1.51, Ga50 2.46, Ga52 2.47, Ga39 2.50", "F63": "Ga49 1.80", "H64": "As56 1.51"}, "bader_charges_e": {"Ga49": 1.08, "As56": -0.31, "F63": -0.75, "H64": -0.14, "sum over the atoms from the gas": -0.89}, "gap_eV": {"r²SCAN+rVV10": 1.71, "HSE06-D3(BJ)": 2.08}, "dipole_e_Å": -0.28, "other_bonds_since_the_reactants": "Ga53–F61 formed, and Ga49–F61 parted"}]}, "structures": {"about": "Positions in Å of the reacting groups and the atoms that hold them, with the vacuum along +z. The minima and saddles are r²SCAN+rVV10's. The slab is periodic in its plane, so two bonded atoms may be printed a cell apart.", "the path's start": "Ga39 5.98 -2.85 12.27; As43 3.97 -1.45 12.17; Ga49 3.82 0.15 13.97; Ga50 3.92 -5.24 13.79; Ga52 8.01 -5.19 13.81; As55 6.01 1.29 14.09; As56 5.94 -4.05 14.43; As59 2.00 1.57 14.57; F63 4.40 -1.36 15.56; H64 4.91 -2.13 15.30", "the saddle": "Ga39 5.96 -2.81 12.15; As43 3.96 -1.44 12.13; Ga49 3.93 -0.07 14.11; Ga50 3.81 -5.24 13.78; Ga52 8.04 -5.14 13.85; As55 6.02 1.28 14.09; As56 5.86 -4.04 14.30; As59 2.09 1.45 14.60; F63 4.62 -1.49 15.30; H64 5.28 -2.56 15.00", "the path's end": "Ga39 5.95 -2.76 12.18; As43 3.95 -1.39 12.24; Ga49 3.78 0.02 14.25; Ga50 3.74 -5.32 13.81; Ga52 8.21 -5.33 13.79; As55 5.97 1.30 14.14; As56 5.98 -4.33 14.12; As59 1.98 1.59 14.57; F63 4.14 -1.18 15.54; H64 5.96 -3.36 15.27"}, "notes_on_the_results": {"doubts": ["The path's start lies 0.59 eV above the adsorbed complex. No path up to it was converged, so a higher saddle may lie there.", "By the path's end, Ga49–F61 parted too. The search didn't ask for that, and the energies include it.", "By the path's start F61 has already moved by over 1 Å, with Ga53–F61 formed, and Ga49–F61 parted. No saddle was located for that, and one may lie higher."]}, "run_times": ["search for the lowest product with the learned potential PET-MAD and D3(BJ), 2 runs (62 to 64 atoms): 148 to 183 s each on 16 vCPUs (AMD EPYC).", "r²SCAN+rVV10 relaxation in VASP, with the learned potential PET-MAD choosing the steps, 8 runs (60 to 64 atoms): 416 to 2,956 s each on 32 vCPUs (AMD EPYC, Intel Xeon).", "r²SCAN+rVV10 single point in VASP, after a rough start in RPBE, 11 runs (60 to 64 atoms): 350 to 1,457 s each on 32 vCPUs (AMD EPYC, Intel Xeon).", "r²SCAN+rVV10 relaxation of a molecule in VASP, with the learned potential PET-MAD choosing the steps (2 atoms): 112 s on 8 vCPUs (AMD EPYC).", "r²SCAN+rVV10 single point of a molecule in VASP, after a rough start in RPBE (2 atoms): 94 s on 8 vCPUs (AMD EPYC).", "relaxations with the learned potential PET-MAD and D3(BJ) (62 atoms): 64 s on 8 vCPUs (AMD EPYC).", "search for the step's paths with the learned potential PET-MAD and D3(BJ) (64 atoms): 1,441 s on 16 vCPUs (AMD EPYC).", "starts for a second search with the learned potential PET-MAD and D3(BJ) (64 atoms): 131 s on 8 vCPUs (AMD EPYC).", "searches for saddles and their ends with a learned potential, and not DFT (64 atoms): 55 s on one shared H100.", "single points on a second search's paths with the learned potential PET-MAD and D3(BJ) (64 atoms): 54 s on 4 vCPUs (AMD EPYC).", "r²SCAN+rVV10 search for saddles and their ends in VASP, with the learned potential PET-MAD choosing the steps (64 atoms): 11,963 s on 32 vCPUs (AMD EPYC).", "rev-vdW-DF2 single point of a molecule in VASP, after a rough start in RPBE (2 atoms): 34 s on 8 vCPUs (AMD EPYC).", "RPBE single point of a molecule in VASP, after a rough start in RPBE (2 atoms): 20 s on 8 vCPUs (AMD EPYC).", "HSE06-D3(BJ) single point of a molecule in VASP, after a rough start in RPBE (2 atoms): 30 s on 8 vCPUs (AMD EPYC).", "rev-vdW-DF2 single point in VASP, after a rough start in RPBE, 4 runs (62 to 64 atoms): 623 to 1,135 s each on 32 vCPUs (AMD EPYC, Intel Xeon).", "RPBE single point in VASP, after a rough start in RPBE, 4 runs (62 to 64 atoms): 477 to 721 s each on 32 vCPUs (AMD EPYC).", "HSE06-D3(BJ) single point in VASP, after a rough start in RPBE, 4 runs (62 to 64 atoms): 2,675 to 15,852 s each on 32 vCPUs (AMD EPYC, Intel Xeon).", "r²SCAN+rVV10 force constants by finite differences in VASP, 4 runs (62 to 64 atoms): 7,690 to 10,165 s each on 32 vCPUs (AMD EPYC).", "r²SCAN+rVV10 force constants by finite differences in VASP (2 atoms): 263 s on 8 vCPUs (AMD EPYC)."]}